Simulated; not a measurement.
{"formula": "V", "space_group": "Im-3m", "property": "sound speeds, the Debye temperature, and rough estimates of the thermal conductivity", "method": {"name": "Christoffel's equation for sound, starting from the crystal as relaxed in BLYP", "program": "dft", "run_in": "BLYP", "by_quantity": ["Debye temperature, longitudinal speed of sound, transverse speed of sound: BLYP, from the elastic constants"], "in_general": "The elastic constants, from strained cells in the ground state's own method, give the speeds and the Debye temperature. Cahill's model gives the conductivity of a glass, and Slack's formula a rough one for the crystal, with no scattering calculated and the anharmonicity guessed from Poisson's ratio. In our test on 51 measured crystals, with r²SCAN's elastic constants, Slack's was typically off by a factor of 2.6, either way. The ground state's own program gives the stresses. Our own scripts fit the elastic constants to them, and apply the published formulas."}, "values": {"longitudinal_sound_speed_of_a_polycrystal_in_km/s": 5.56, "shear_sound_speed_of_a_polycrystal_in_km/s": 1.52, "Debye_mean_of_the_sound_speeds_in_km/s": 1.32, "highest_sound_speed_in_any_direction_in_km/s": 6.31, "lowest_sound_speed_in_any_direction_in_km/s": 0.69, "acoustic_impedance_of_a_polycrystal_in_MRayl": 34.0, "Debye_temperature_from_the_elastic_constants_in_K": 164, "least_lattice_thermal_conductivity_at_300_K_by_Cahill's_model_in_W/(m_K)": 0.73, "lattice_thermal_conductivity_at_300_K_by_Slack's_formula_in_W/(m_K)": null}, "structure": {"cell": {"a": 3.025}, "sites": [["V", "2a", 0, 0, 0]], "relaxed_in": "BLYP", "starting_structure": "a measured one from the Crystallography Open Database"}, "notes_on_the_results": {"notes": ["Sound, from the elastic constants by the DFT code's BLYP: in a polycrystal 5.56 km/s lengthwise and 1.52 in shear, from a bulk modulus of 170 GPa, a shear modulus of 14.2 GPa and a density of 6.11 g/cm³. Its acoustic impedance is 34.0 MRayl.", "The three waves' speeds in km/s are 6.31, 0.69 and 0.69 along a. Over all directions they range from 0.69 to 6.31.", "Debye temperature: 164 K, from a mean speed of 1.32 km/s, which is over the single crystal's directions and weights the slowest waves most.", "Cahill's model gives 0.73 W/(m K) at 300 K for the conductivity that its lattice would have as a glass, which is roughly the least that it could have.", "In BLYP it is a metal, whose electrons carry and scatter heat, so Slack's estimate is left out."]}, "run_times": {"this_calculation": ["BLYP relaxation in a fixed cell for the elastic constants, 2 runs (1 atom, 31×31×31 k-mesh, 1 step): 6 to 7 s each on 4 vCPUs (AMD EPYC)."]}}